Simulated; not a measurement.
{"step": "CH3CCH2N(CH3)CH3* → CH3CCHN(CH3)CH3* + H*", "face": "NiAl(110)", "about": "Part of a network of reactions for the thermal atomic layer deposition of NiAl on itself. The slab was cut from the crystal at rev-vdW-DF2's lattice (a = 2.881 Å), and is 6.2 Å thick, with its lowest 50% of atoms held and Al and Ni outermost. In rev-vdW-DF2 it had the lowest surface energy of 8 endings of 5 low-index faces that aren't polar, each in its smallest cell, at chemical potentials midway between those of the film's equilibria with its two neighbouring solids. In rev-vdW-DF2's tests of this slab with Cl, CO and an adatom, a finer k-mesh than the energies' moved an energy of adsorption by up to 0.02 eV (1.2%), a wider cell (where the site was the same) by 0.01 eV (1.1%), and more held layers by 0.04 eV (2.9%), where the percentages are of those energies' mean size.", "method": "Plane-wave PAW DFT in our DFT code. rev-vdW-DF2 made the structures and vibrations, from starts that learned potentials proposed, and r²SCAN+rVV10, optB88-vdW and RPBE are single points on those structures. optB88-vdW is close kin to rev-vdW-DF2, so their agreement shows little, and RPBE has no dispersion, so it binds large fragments too weakly. A star marks what is adsorbed. Each fragment is alone in its cell on a clean face, where a film that grows is crowded and rough. Energies are electronic, with no zero-point energy unless they say so. The slab is Al32Ni32, with its lowest 32 atoms held, in a cell of 0.94 nm² by 22.5 Å, with a dipole correction. Its k-mesh is 2×2 shifted for structures and 3×3 for energies, which are extrapolated from a Gaussian smearing of 0.2 eV. Each energy had a search for lower electronic states. rev-vdW-DF2's also tested for a magnet, and the other methods have spin only where it found one. Wavenumbers are with the slab held still, so by the reduced mass the stretch of a bond to one of its atoms is too low, by up to about half where that atom is much the lighter. Reactants and products are each at their lowest found, and apart, from runs that aren't among those timed here. Atoms count as bonded within 1.22 times the sum of their covalent radii plus 0.1 Å, and hollows of different stacking aren't told apart.", "search": "The learned potential PET-MAD began 18 scans and 40 guesses with the bonds half made, and refined the lowest, which it also tried at 24 other places. Another learned potential climbed from 32 copies of the lowest tops. DFT tried 3 of the lowest paths, and a lower one may exist. Moves between sites and conformers are taken to be faster than the step. One calculator jumped between all these structures, which is the likely cause of any warning on its trajectory's energy.", "known_errors": ["Against 15 barriers of small molecules on Ru, Rh, Ir and NiAl, derived from measurements (three are those of functionals that match molecular beams, one of them RPBE), the mean absolute error was 0.41 eV (46% of the mean size) in rev-vdW-DF2, 0.50 (55%) in r²SCAN+rVV10, 0.35 (39%) in optB88-vdW and 0.16 (18%) in RPBE. On average rev-vdW-DF2 put the 7 from the gas 0.56 eV (77%) too low, the 5 splittings on the surface 0.29 eV (31%) too low and the 3 recombinations 0.28 eV (22%) too high. In rev-vdW-DF2, 29 differences between them of over 0.2 eV (0.87 on average) were 58% off, and 86% had the right sign. So rev-vdW-DF2 missed our pass mark (0.2 eV and 25%, with differences under 50% off and 85% right in sign). RPBE met it. Trends between faces are barely tested. No measured case had a halogen, a precursor or a large ligand, or was on Mo or a silicide.", "A random 162 steps were searched again on PET-MAD alone, about three times as hard and from another seed. In rev-vdW-DF2 its top was over 0.1 eV lower (about 14% of a typical barrier) in 24, and that much higher in 11. Only 10 of the lower ones were converged saddles that lead to the products, and those were at most 0.5 eV lower.", "As a test of the program alone, VASP made r²SCAN+rVV10 single points on the same structures for 1099 steps of smaller fragments without spin. Its barriers differed from our DFT code's by a mean 0.004 eV (0.6% of their mean size), and by at most 0.03."], "outcome": "The top is a saddle that was converged on DFT's forces, with a negative curvature along its mode. DFT relaxations from its two sides gave the structures before and after it. Those could stop at 0.05 eV/Å, so either may be a shelf and no true minimum.", "top_above_the_reactants_eV": {"rev-vdW-DF2": 0.56, "r²SCAN+rVV10": 0.42, "optB88-vdW": 0.65, "RPBE": 0.69, "range": "0.27 eV, 47% of their mean size (0.23 eV without RPBE)"}, "reaction_energy_eV": {"rev-vdW-DF2": -0.17, "r²SCAN+rVV10": -0.38, "optB88-vdW": -0.09, "RPBE": -0.02, "range": "0.36 eV, 218% of their mean size (0.29 eV without RPBE)", "signs": "too near zero to tell"}, "rates": {"about": "By transition-state theory, at kT/h over the highest in free energy of the top and the two sides, with no tunnelling, diffusion or count of equivalent paths. Where two fragments meet, a constant is per site, and is to be multiplied by both coverages. The adsorbate's atoms vibrate harmonically on a rigid slab, with imaginary modes and those under 50 cm⁻¹ raised to that, which understates the entropy of what is loosely bound.", "°C": [200, 300, 400], "forward": {"rev-vdW-DF2_zero_point_change_to_the_top_eV": -0.15, "rev-vdW-DF2_prefactor_over_the_top_at_300_°C_per_s": "9.4e+12", "log10_rate_constant_per_s": {"rev-vdW-DF2": [8.6, 9.4, 10.0], "r²SCAN+rVV10": [10.0, 10.6, 11.0], "optB88-vdW": [7.5, 8.5, 9.3], "RPBE": [7.1, 8.2, 9.0], "range": [2.9, 2.4, 2.0], "range_without_RPBE": [2.5, 2.1, 1.7]}}, "backward": {"rev-vdW-DF2_zero_point_change_to_the_top_eV": 0.0, "rev-vdW-DF2_prefactor_over_the_top_at_300_°C_per_s": "8.1e+12", "log10_rate_constant_per_s": {"rev-vdW-DF2": [5.1, 6.5, 7.5], "r²SCAN+rVV10": [4.4, 5.9, 7.0], "optB88-vdW": [5.0, 6.4, 7.4], "RPBE": [5.3, 6.6, 7.6], "range": [0.9, 0.7, 0.6], "range_without_RPBE": [0.7, 0.6, 0.5]}}}, "in_rev-vdW-DF2": {"apart": {"CH3CCH2N(CH3)CH3*": "C to 1 Al and 1 Ni; N to 1 Al", "CH3CCHN(CH3)CH3*": "C to 1 Al and 1 Ni; C to 1 Ni; N to 1 Al", "H*": "H to 1 Al and 2 Ni"}, "along_the_path": {"before": {"eV_against_the_top_on_the_structures_mesh": -0.57, "parting_C6–H7_Å": 1.1, "bonded": "C to 1 Al and 1 Ni; N to 1 Al"}, "top": {"eV_against_the_top_on_the_structures_mesh": 0.0, "parting_C6–H7_Å": 1.5, "bonded": "C to 1 Al and 1 Ni; C to 1 Ni; H to 1 Ni; N to 1 Al"}, "after": {"eV_against_the_top_on_the_structures_mesh": -0.53, "parting_C6–H7_Å": 2.38, "bonded": "C to 1 Al and 1 Ni; C to 1 Ni; H to 1 Al and 2 Ni; N to 1 Al"}}, "at_the_top": {"bonds_to_the_slab_Å": {"C5–Al(s)": [2.01], "C5–Ni(s)": [2.1], "C6–Ni(s)": [2.12], "H7–Ni(s)": [1.58], "N9–Al(s)": [2.12]}, "own_bonds_Å": {"C1–C5": 1.52, "C5–C6": 1.44, "C6–N9": 1.49, "N9–C10": 1.49, "N9–C14": 1.48}, "bader_charge_e": -1.1, "bader_charges_e": {"C1": 0.01, "C5": -0.7, "C6": 0.14, "N9": -1.11, "C10": 0.27, "C14": 0.27}, "work_function_eV": {"clean": 4.89, "with_it": 3.57}, "d_band_centre_of_the_bonded_atoms_when_clean_eV": -1.53, "largest_move_of_a_slab_atom_Å": 0.33, "wavenumbers_cm-1": "874i 95 109 136 172 191 205 227 250 253 301 342 394 439 490 527 536 709 840 923 954 990 994 1022 1071 1079 1141 1161 1207 1213 1318 1348 1376 1406 1410 1413 1416 1419 1439 1440 1622 2865 2898 2904 2915 2919 2946 2972 3000 3016 3028", "structure_Å": "C1 0.00 0.00 2.59; H2 0.66 0.75 2.14; H3 -0.52 0.50 3.43; H4 0.64 -0.79 3.03; C5 -1.05 -0.55 1.64; C6 -1.59 -1.81 2.09; H7 -1.30 -3.00 1.23; H8 -1.13 -2.24 2.99; N9 -3.07 -2.00 2.12; C10 -3.74 -0.90 2.88; H11 -4.82 -1.08 2.85; H12 -3.52 0.06 2.41; H13 -3.38 -0.90 3.92; C14 -3.40 -3.28 2.79; H15 -3.05 -3.24 3.84; H16 -4.48 -3.43 2.77; H17 -2.91 -4.11 2.27; Al(s) -1.85 0.45 0.10; Ni(s) -0.80 -1.99 0.12; Al(s) -3.55 -1.99 0.05"}}, "run_times": ["a search for a fragment's poses with the learned potential PET-MAD (81 atoms): 766 s on 16 vCPUs (AMD EPYC).", "a search for a step's saddles with the learned potential PET-MAD (81 atoms): 1,130 s on 16 vCPUs (AMD EPYC).", "rev-vdW-DF2 search for a saddle and its ends in our DFT code, with the learned potential PET-MAD choosing the steps (81 atoms): 635 s on 16 vCPUs (AMD EPYC).", "rev-vdW-DF2 relaxation of a slab in our DFT code (64 atoms): 23 s on 16 vCPUs (AMD EPYC).", "rev-vdW-DF2 single point on a slab in our DFT code, with a search for lower electronic states, 3 runs (64 to 81 atoms): 11 to 215 s each on 16 vCPUs (AMD EPYC).", "r²SCAN+rVV10 single point on a slab in our DFT code, with a search for lower electronic states, 2 runs (64 to 81 atoms): 71 to 115 s each on 16 vCPUs (AMD EPYC).", "optB88-vdW single point on a slab in our DFT code, with a search for lower electronic states, 2 runs (64 to 81 atoms): 18 to 42 s each on 16 vCPUs (AMD EPYC).", "RPBE single point on a slab in our DFT code, with a search for lower electronic states, 2 runs (64 to 81 atoms): 17 to 31 s each on 16 vCPUs (AMD EPYC).", "searches for saddles and their ends with a learned potential, and not DFT (81 atoms): 26 s on one shared H100.", "rev-vdW-DF2 force constants of an adsorbate by finite differences in our DFT code, 3 runs (81 atoms): 411 to 458 s each on 16 vCPUs (AMD EPYC)."]}